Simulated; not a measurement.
{"formula": "Cs3RbH4", "space_group": "I4/mmm", "property": "refractive index and optical absorption", "method": {"name": "r²SCAN+rVV10 by independent particles, moved to HSE06's gap, without excitons, local fields, phonons or spin–orbit coupling", "program": "dft", "known_error": "In our tests on 54 crystals with direct gaps over 1.2 eV, it missed the refractive index measured below the gap by 3% on average, while Abbe numbers were about a quarter too high, and absorption near the edge was often only half the measured."}, "notes": ["The onsets share the error of HSE06's gap. In our tests on 150 semiconductors to which it gave 1 to 4 eV, HSE06 missed the measured gap by 0.3 eV on average, and was up to about 1 eV too narrow in ionic ones.", "Coordinates of k are in the reciprocal axes of the conventional cell.", "The remaining notes are on the crystal's structure and ground state.", "The gap in r²SCAN+rVV10 is typically 20 to 30% too narrow, by our tests."], "structure": {"cell": {"a": 6.217, "c": 12.435}, "sites": [["Cs", "2a", 0, 0, 0], ["Cs", "4d", 0, 0.5, 0.25], ["Rb", "2b", 0, 0, 0.5], ["H", "4c", 0, 0.5, 0], ["H", "4e", 0, 0, 0.2613]], "relaxed_in": "r²SCAN+rVV10", "starting_structure": "a calculated one from the Alexandria database"}, "values": {"refractive_index_at_long_wavelengths": 1.68, "electronic_permittivity": 2.83, "refractive_index_at_589_nm": 1.74, "birefringence_at_long_wavelengths": 0.002, "birefringence_at_589_nm": 0.001, "abbe_number": 14, "onset_of_direct_absorption_at_1_per_μm_eV": 3.23, "onset_above_band_gap_eV": 0.08, "onset_of_direct_absorption_at_10_per_μm_eV": 3.88, "direct_absorption_at_589_nm_per_μm": 0, "efficiency_of_an_ideal_solar_cell_0.5_μm_thick_by_direct_absorption_percent": 2.7}, "ground_state": {"method": "r²SCAN+rVV10", "program": "dft", "energy_above_hull_meV_per_atom": 11, "magnetic_order": "none"}, "notes_on_the_results": {"notes": ["Every transition is moved up by 0.67 eV, which makes the least direct gap 3.15 eV, as in HSE06. That is also its band gap.", "The transition across r²SCAN+rVV10's least direct gap, at the zone-boundary point k = (0.5, 0.5, 0), is weak: its Kane energy 2|p|²/m is 0.40 eV, as a mean over polarisations (0.00 across c and 1.2 along c). The first transition at that point whose mean Kane energy is 1 eV or more lies 0.33 eV higher.", "Some polarisation reaches 1 per μm at 3.17 eV, and at 3.25 eV all of them do, a spread of 0.08 eV. By axis, it is first reached at 3.25 eV across c and 3.17 eV along c.", "Up to 10 eV, the mean ε₂, smoothed by 0.1 eV, has peaks of 1.8 at 5.0 eV, 3.3 at 6.3 eV, 2.9 at 7.5 eV and 1.3 at 8.7 eV.", "Sunlight (AM1.5G) offers 1.2 mA/cm² above the band gap of 3.15 eV, of which a film 500 nm thick on a mirror, with no reflection at its front, absorbs 1.0. With only the radiative loss of a perfect absorber with that gap, a film's efficiency would be 2.7%."]}, "run_times": {"this_property": ["HSE06 single point with band energies (8 atoms, 75 k-points, bands at 2 k-points): 10 s on 16 vCPUs (AMD EPYC).", "r²SCAN+rVV10 single point with independent-particle optics (8 atoms, 75 k-points, 63 bands, k·p interpolation between the k-points): 24 s on 4 vCPUs (AMD EPYC).", "r²SCAN+rVV10 single point with independent-particle optics (8 atoms, 75 k-points, 1 k-point for the optics, 16 empty bands): 12 s on 4 vCPUs (AMD EPYC).", "Together these used 5.1 vCPU-minutes."]}}